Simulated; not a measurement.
{"formula": "Bi2Ti2O7", "space_group": "C2/m", "property": "point defect", "of": {"defect": "Pb on Bi's site"}, "method": {"name": "DD-RSH-CAM supercell at one k-point, with the atoms held where r²SCAN left them after a search in PBEsol, and corrected for its size", "program": "VASP 6.6.1, with our DFT code for the band gap and the permittivities, and pydefect 0.10.1 for the correction", "known_error": "Four deep acceptors' levels were 0.4 to 1.2 eV deeper than measured."}, "notes": ["Charges from +1 to −1 were calculated, in a supercell of 66 atoms whose images lie 9.7 Å apart. There, at one mean-value k-point, away from Γ, VASP relaxed nine defect structures with PBEsol, and then, with r²SCAN, the best at each charge that the defect held. A relaxation stops, often at its first step in the second functional, once it is predicted to gain under 4 meV more in the first or 8 meV in the second, and that gain is counted. One that runs out of steps may have up to 50 meV left. The size correction (after Kumagai and Oba) uses a static permittivity of 14 to 42 by axis.", "Spin–orbit coupling is left out, and could move a level in the 6p shell of Pb by half an eV or more, though hardly one in its 6s shell.", "Only the nearest neighbours are listed, so longer bonds may be left out.", "The remaining notes are on the crystal's structure and ground state.", "With spin–orbit coupling a gap in r²SCAN is usually too narrow, so it needn't be nearer the real one than the gap without."], "values": {"host_band_gap_eV": 4.49, "stable_charges": [1, -1], "transition_levels": [{"charges": "+1/-1", "above_valence_band_eV": 1.61, "below_conduction_band_eV": 2.88}]}, "structure": {"cell": {"a": 7.598, "b": 8.203, "c": 5.18, "beta": 96.2}, "sites": [["Bi", "4g", 0, 0.2845, 0], ["Ti", "4i", 0.2391, 0, 0.4594], ["O", "2c", 0, 0, 0.5], ["O", "4i", 0.3922, 0, 0.7719], ["O", "8j", 0.2254, 0.3279, 0.7408]], "relaxed_in": "r²SCAN", "starting_structure": "a calculated one from the Alexandria database"}, "ground_state": {"method": "r²SCAN", "program": "our DFT code", "energy_above_hull_meV_per_atom": 47, "magnetic_order": "none"}, "notes_on_the_results": {"notes": ["VASP then ran DD-RSH-CAM on four of the defect's structures and on the perfect cell, with the atoms held. Those are the states that were stable in r²SCAN or might become so, and the hybrid hasn't tested any other charge. The valence-band top is the perfect cell's highest level, moved by r²SCAN's step from its k-point to the true top, and the gap of 4.5 eV is DD-RSH-CAM's by our DFT code. These values leave out spin–orbit coupling, which narrows the ground state's gap by 0.32 eV. DD-RSH-CAM's share of exact exchange falls from 100% at short range to 20% at long range, which is the inverse of the crystal's electronic permittivity, and is half way between at 0.4 Å. Where a band edge is made of d levels whose shell isn't full, DD-RSH-CAM's gap can be far too wide: by 1 to 3 eV in the monoxides from MnO to NiO (Liu et al., 2020, J. Phys.: Condens. Matter 32, 015502). In our tests it is 0.7 eV too wide in TiO₂, whose shell is empty, and in LiCoO₂, whose cobalt has no moment, it is 6.5 eV where HSE06 gives 4.2.", "As the Fermi level rises through the gap, the defect's charge goes from +1 to −1. (+1/−1) lies 1.61 eV above the valence-band top and 2.88 eV below the conduction-band bottom. It takes more than one electron at once (negative U), and there the charge 0 lies 0.40 eV higher.", "Counting from the valence-band top, the study from r²SCAN's energies, in HSE06's gap of 3.9 eV, has (+1/−1) at 1.04 eV. That puts (+1/−1) 2.82 eV below HSE06's conduction-band bottom.", "At a charge of −1, it has 6 O at 2.41 to 2.62 Å, where Bi had 6 O at 2.23 to 2.53 Å. At a charge of +1, it has 6 O at 2.18 to 2.22 Å, where Bi had 6 O at 2.23 to 2.53 Å.", "The remaining notes are on the crystal's structure and ground state.", "Another structure of this formula, one from the Materials Project in space group Pna2_1, lies 29 meV per atom below the crystal.", "Without spin–orbit coupling, a wide gap in r²SCAN of an oxide of Bi is typically within about 10% of the measured edge of absorption."]}, "run_times": {"this_property": ["Our DFT code, r²SCAN DFPT permittivity and Born charges with their ground state (11 atoms, 54 k-points, further k-points of its own for the field's response): 11 s on 16 vCPUs (AMD EPYC).", "Our DFT code, RPA@r²SCAN dielectric matrix at one q-point with its ground state (11 atoms, 3 k-points, 669 empty bands, 150 eV screening cutoff): 9 s on 16 vCPUs (AMD EPYC).", "Our DFT code, DD-RSH-CAM single point (11 atoms, 36 k-points): 39 s on 16 vCPUs (AMD EPYC).", "Our DFT code, DD-RSH-CAM's screened stand-in single point with band energies (11 atoms, 36 k-points, bands at 4 k-points): 67 s on 16 vCPUs (AMD EPYC).", "Our DFT code, r²SCAN single point (11 atoms, 54 k-points): 7 s on 4 vCPUs (AMD EPYC).", "Our DFT code, HSE06 single point with band energies (11 atoms, 36 k-points, bands at 4 k-points): 45 s on 16 vCPUs (AMD EPYC).", "Our DFT code, r²SCAN single point with band energies (11 atoms, 128 k-points, bands at 4 k-points): 8 s on 4 vCPUs (AMD EPYC).", "Our DFT code, r²SCAN DFPT Γ-point phonons, permittivity and Born charges with their ground state (11 atoms, 54 k-points, further k-points of its own for the field's response): 20 s on 16 vCPUs (AMD EPYC).", "pydefect, finite-size charge corrections, 17 runs: 2 to 3 s each on 4 vCPUs (AMD EPYC), summing to 37 s.", "Its runs, timed or not, include those on the perfect crystal, and the semilocal search for the defect's structures."]}}